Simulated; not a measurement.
{"formula": "Zn2Sn2As3P", "space_group": "C2", "property": "surface energy and band edges", "of": {"face": "(1 1 0)", "terminations": ["Zn, with As at 0.58 Å and Zn at 1.25 Å beneath it as cut", "As, with Sn at 0.80 Å beneath it as cut"]}, "method": {"name": "r²SCAN+rVV10 on a slab", "program": "dft"}, "notes": ["The cut breaks 8.0 Zn–As (2.45 to 2.46 Å) and 2.7 Sn–As (2.61 Å) bonds per nm², for the two new faces together.", "The slab's two sides differ, so its energy and stress are their means, and any pair of numbers is in the order of the terminations.", "The slab is bare and stoichiometric. A learned potential (PET-OMat) chose its cut.", "The values leave out spin–orbit coupling."], "caution": "Some of these results are doubtful; see the notes after them.", "values": {"mean_surface_energy_J_per_m2": null, "ionisation_energy_eV": null, "electron_affinity_eV": null}, "structure": {"cell": {"a": 12.968, "b": 5.792, "c": 5.775, "beta": 116.44}, "sites": [["Zn", "4c", 0.1206, 0, 0.8604], ["Sn", "4c", 0.1244, 0.4877, 0.3776], ["As", "2a", 0, 0.7662, 0], ["As", "4c", 0.2499, 0.7416, 0.7769], ["P", "2b", 0, 0.2252, 0.5]], "relaxed_in": "r²SCAN+rVV10", "starting_structure": "a calculated one from the Open Quantum Materials Database", "slab": {"atoms": 32, "thickness_A": 20.7, "surface_cell": {"a": 5.77, "b": 7.1, "gamma": 114.0}}}, "ground_state": {"method": "r²SCAN+rVV10", "program": "dft", "energy_above_hull_meV_per_atom": 2, "magnetic_order": "none"}, "notes_on_the_results": {"notes": ["As cut, the slab seems to have an electric field inside, from a polar cut or from charge that passes between its sides, and it wasn't relaxed. Another termination of this face needn't have one. Such a field tilts a slab's levels, and makes its energy depend on its thickness. So its figures are unreliable, and none is given as a value.", "The remaining notes are on the crystal's structure and ground state.", "At its size, the gap in r²SCAN+rVV10 is typically 20 to 40% too narrow, by our tests, and can be under half the real one."], "on_the_method": {"known_error": "None applies, since it gives no value."}}, "run_times": {"this_property": ["The learned potential PET-OMat, first guess at the structure, which DFT may not use (8 atoms): 10 s on 4 vCPUs (AMD EPYC).", "The learned potential PET-OMat, screening and relaxations of candidate slabs, 3 runs (at most 128 atoms): from 52 s (1 face) to 5.4 min (15 faces) on 16 vCPUs, summing to 7.7 min.", "r²SCAN+rVV10 single point, 23 runs: from 16 s (16 atoms, 84 k-points) to 8.1 min (64 atoms, 40 k-points, cell with vacuum) on 16 vCPUs (AMD EPYC), summing to 33 min.", "r²SCAN+rVV10 single point, 3 runs: from 22 s (8 atoms, 140 k-points) to 45 s (16 atoms, 105 k-points) on 4 vCPUs (AMD EPYC), summing to 90 s.", "r²SCAN+rVV10 relaxation in a fixed cell, 9 runs (cell with vacuum): from 51 s (24 atoms, 16 k-points, 7 steps) to 3.5 min (64 atoms, 12 k-points, 8 steps) on 16 vCPUs (AMD EPYC), summing to 16 min.", "r²SCAN+rVV10 single point with band energies, 3 runs (64 atoms, cell with vacuum): from 2.7 min (12 k-points, bands at 17 k-points) to 3.1 min (15 k-points, bands at 18 k-points) on 16 vCPUs (AMD EPYC), summing to 8.6 min.", "r²SCAN+rVV10 single point with band energies, 2 runs (8 atoms, bands at 1 k-point): 14 s (75 k-points) and 19 s (5×5×5 k-mesh) on 4 vCPUs (AMD EPYC).", "HSE06 single point with band energies (8 atoms, 75 k-points, bands at 3 k-points): 21 s on 16 vCPUs (AMD EPYC).", "HSE06 single point, 2 runs (cell with vacuum): 17 min (24 atoms, 12 k-points) and 98 min (48 atoms, 6 k-points) on 16 vCPUs (AMD EPYC).", "HSE06 single point, 2 runs (48 atoms, 6 k-points, cell with vacuum): 35 to 41 min each on 32 vCPUs (AMD EPYC).", "Together these used 89 vCPU-hours.", "These runs were for 5 cuts of its faces together."]}}